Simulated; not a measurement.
{"formula": "HCl", "space_group": "Cmc2_1", "property": "Bader charges", "method": {"name": "r²SCAN+rVV10, with Bader's analysis of the density", "program": "our DFT code", "known_error": "In our tests on over 100 crystals, our DFT code's and VASP's mean charges of an element differed by 0.01 e in the median, and by about 0.3 e at most, in perchlorates, where our DFT code's match a calculation with all the electrons."}, "notes": ["A Bader charge is not an oxidation state: in a salt it's usually smaller, and in an alloy it also counts how the atoms share the space.", "Our own script averages the atoms' charges, and gives any maximum of the density on a bond between two like atoms of a non-metal or metalloid to those atoms.", "The remaining notes are on the crystal's structure and ground state.", "In a crystal of molecules, the gap in r²SCAN+rVV10 was typically 35 to 45% narrower than by G₀W₀ in our tests."], "values": {"mean_charges_e": {"H": 0.37, "Cl": -0.37}, "mean_basin_volumes_Å3": {"H": 3.9, "Cl": 32.1}}, "structure": {"cell": {"a": 5.741, "b": 4.899, "c": 5.121}, "sites": [["H", "4a", 0, 0.0632, 0], ["Cl", "4a", 0, 0.2482, 0.1835]], "relaxed_in": "r²SCAN+rVV10", "starting_structure": "a measured one from the Crystallography Open Database"}, "ground_state": {"method": "r²SCAN+rVV10", "program": "our DFT code", "energy_above_hull_meV_per_atom": 0, "magnetic_order": "none"}, "notes_on_the_results": {"notes": ["The remaining notes are on the crystal's structure and ground state.", "Its volume ends 9% smaller than in the measured structure from which it began. The calculation leaves out thermal and zero-point expansion."]}, "run_times": {"this_property": ["Our DFT code, r²SCAN+rVV10 single point with Bader charges (4 atoms, 512 k-points): 7 s on 4 vCPUs (Intel Xeon)."]}}